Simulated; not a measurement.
{"formula": "MgZnO2", "space_group": "P3m1", "property": "point defect", "of": {"defect": "interstitial Zn"}, "method": {"name": "r²SCAN supercell at one k-point, searched from several starting structures in PBEsol, relaxed in VASP, given its energies by single points in our DFT code, corrected for its size, and set against HSE06's band edges", "program": "VASP 6.6.1 for the supercells' structures, with our DFT code for their energies, our DFT code for the band edges and the permittivity, and pydefect 0.10.1 for the correction", "known_error": "This sort of defect wasn't checked systematically, but donors' levels deeper than 0.1 eV were 0.4 eV from measured ones on average, and anion vacancies' 0.6 eV; formation energies were 0.5 eV off for Schottky and Frenkel pairs, nearly all in halides, and a like calculation of neutral oxygen vacancies was 0.8 eV off. All those tests but the oxygen vacancies' had VASP's energies for the supercells, and not our DFT code's. The cells weren't relaxed again in our DFT code, which would usually change the energies only slightly."}, "notes": ["Charges from +2 to 0 were calculated, in a supercell of 72 atoms whose images lie 9.8 Å apart. There, at one mean-value k-point, away from Γ, VASP relaxed six defect structures with PBEsol, and then, with r²SCAN, the best at each charge that the defect held. A relaxation stops, often at its first step in the second functional, once it is predicted to gain under 4 meV more in the first or 8 meV in the second, and that gain is counted. One that runs out of steps may have up to 50 meV left. The size correction (after Kumagai and Oba) uses a static permittivity of 7.0 to 7.5 by axis.", "Each charge's spin was chosen in PBEsol, at a k-point that splits degenerate levels, so a higher one may be the true one. Only its likeliest places were calculated, so a lower one may have been missed. Only the nearest neighbours are listed, so longer bonds may be left out. HSE06 often makes so wide a gap too narrow, by a few tenths of an eV or, in the widest, by over 2 eV, so levels may lie further from one edge or both than is given, and one just inside the true gap may be missed. The edges' error also passes into the formation energies of charged states, and of those with a shallow or localised carrier.", "The remaining notes are on the crystal's structure and ground state.", "The gap of an oxide of Zn, Cd, In or tetravalent Sn in r²SCAN is often half the real one."], "caution": "Some of these results are doubtful; see the notes after them.", "values": {"host_band_gap_eV": 3.54, "stable_charges": [2, 1, 0], "further_charges_may_be_stable": true, "transition_levels": [{"charges": "+2/+1", "above_valence_band_eV": 3.26, "below_conduction_band_eV": 0.28}, {"charges": "+1/0", "above_valence_band_eV": null, "below_conduction_band_eV": null}], "formation_energy_with_fermi_level_at_valence_band_top_eV": {"+2": -1.92, "+1": 1.34, "0": null}, "formation_energy_with_fermi_level_in_mid_gap_eV": 1.62, "growth_for_these_energies": {"favours_the_defect": "most", "chemical_potentials_from_elements_at_0_K_eV": {"Zn": 0.0}, "in_equilibrium_with": ["the phases into which the crystal would decompose, in its place", "elemental Zn"]}, "opposite_growth": {"chemical_potentials_from_elements_at_0_K_eV": {"Zn": -2.17}, "in_equilibrium_with": ["the phases into which the crystal would decompose, in its place", "O₂ gas at 1000 K and 1 bar", "solid MgO from the Materials Project"], "adds_to_formation_energy_eV": 2.17}, "unpaired_electrons": {"+2": 0, "+1": 1}}, "structure": {"cell": {"a": 3.261, "c": 5.128}, "sites": [["Mg", "1a", 0, 0, 0], ["Zn", "1b", "1/3", "2/3", 0.4939], ["O", "1a", 0, 0, 0.6131], ["O", "1b", "1/3", "2/3", 0.1078]], "relaxed_in": "r²SCAN", "starting_structure": "a calculated one from the Materials Project"}, "ground_state": {"method": "r²SCAN", "program": "our DFT code", "energy_above_hull_meV_per_atom": 53, "magnetic_order": "none"}, "notes_on_the_results": {"notes": ["Aligned by the mean electrostatic potential, HSE06's valence-band top lies 0.92 eV below r²SCAN's, and its conduction-band bottom 0.30 eV above r²SCAN's, whose gap is 2.31 eV with the supercell's settings. Unless it is said below, a deep level stays put while those edges move, so its depth changes by that edge's shift.", "The formation energies and levels are from single points in our DFT code with r²SCAN, at the same k-point, on the structures that VASP relaxed: the perfect cell's and the defect's at charges of +2, +1 and 0. The elements' energies are our DFT code's too, as the chemical potentials are. The structures, the spins, the orbitals that decide which states count, the band masses and the relaxation that follows a capture are VASP's. So are r²SCAN's own gap and band edges above.", "The level (+1/0) isn't given: a further electron may well be held like the one before it, but this method can't show how deeply. It isn't known whether the defect can turn negative. At a charge of +1 the electron has a wide orbital made of the band's own states, so that electron's energy is counted from the conduction-band bottom, and moves with it from r²SCAN to HSE06.", "At a charge of +2, it has 6 O at 2.04 to 2.36 Å and 3 Zn at 2.40 Å. At a charge of +1, with one unpaired electron, it has 6 O at 2.05 to 2.38 Å and 3 Zn at 2.39 Å.", "These energies put the crystal 53 meV per atom above its competing phases of other formulas, so it is taken as level with them, which narrows the chemical potentials' range or fixes them.", "The following capture's numbers are only for information, and aren't settled, since a carrier has a wide orbital, which so small a cell confines. At a charge of +1 the defect can capture a hole from the valence-band top, which frees 3.26 eV. The atoms then move, by 0.5 amu^½ Å in mass-weighted distance, and give 0.29 eV to phonons, so the emission peaks at 2.97 eV. Of that relaxation, 0.25 eV is the correction for the cell's size, mostly for the ions' polarisation beyond it. The motion and its forces are only those within the cell. They relax too little within the cell for the phonons' energy to be told from noise, but by a classical estimate the band is 0.29 eV wide at half its height at 300 K. As it came, that energy is 66 meV, for a Huang–Rhys factor of 4.4, which is only for information. The two states' parabolas cross 7.6 eV up, which is the classical barrier to capture without light. Any error in HSE06's gap passes into these energies.", "These further numbers aren't settled. By r²SCAN's own states, at +2, +1 and 0, (+1/0) lies 0.16 eV inside the conduction band. A carrier in a wide orbital is counted from its band edge there, and moves with it from r²SCAN to HSE06. The energy of so spread an electron depends on the cell. At its one k-point, the perfect crystal's lowest empty level lies 0.75 eV above the conduction-band bottom.", "These numbers aren't settled, and are only for information. With the Fermi level at the valence-band top, the formation energy came out at 4.80 eV or less at a charge of 0. A bound isn't a run's energy, but that of the next charge with a weakly bound carrier added.", "O₂ is taken as no richer than at 1000 K and 1 bar, and all else is at 0 K. With the Fermi level less than 0.96 eV above the valence-band top its energy is below zero, so it would form until it had pushed the Fermi level back. No growth is in equilibrium with so unstable a crystal. Its own atoms' chemical potentials are on average 0.05 eV higher than those that are used, and one element's may be several times that, which would shift the formation energies, but not the levels.", "Another form of this crystal is 3 meV per atom lower, so this one may be unstable to a distortion that this supercell can't hold."]}, "run_times": {"this_property": ["Our DFT code, r²SCAN single point, 5 runs: from 5 s (4 atoms, 240 k-points) to 35 s (73 atoms, 1 k-point, spin-polarised, charged cell) on 4 vCPUs, summing to 99 s.", "Our DFT code, HSE06 single point (4 atoms, 240 k-points): 8 s on 16 vCPUs (AMD EPYC).", "Our DFT code, r²SCAN single point with band energies (4 atoms, 450 k-points, bands at 4 k-points): 6 s on 4 vCPUs (AMD EPYC).", "Our DFT code, r²SCAN DFPT Γ-point phonons, permittivity and Born charges with their ground state (4 atoms, 384 k-points, further k-points of its own for the field's response): 30 s on 4 vCPUs (Intel Xeon Platinum 8488C).", "pydefect, finite-size charge corrections, 8 runs: 2 to 3 s each on 4 vCPUs (AMD EPYC), summing to 18 s.", "Its runs, timed or not, include those on the perfect crystal, and any on an element, but not those behind its hull of competing phases."]}}